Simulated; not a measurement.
{"formula": "YCu2Sb2", "space_group": "Cmcm", "property": "Bader charges", "method": {"name": "r²SCAN, with Bader's analysis of the density", "program": "our DFT code", "known_error": "In our tests on over 100 crystals, our DFT code's and VASP's mean charges of an element differed by 0.01 e in the median, and by about 0.3 e at most, in perchlorates, where our DFT code's match a calculation with all the electrons."}, "notes": ["Sites are numbered by element in the order of the structure's list, and are given only where an element's atoms differ by 0.05 e or more.", "A Bader charge is not an oxidation state: in a salt it's usually smaller, and in an alloy it also counts how the atoms share the space.", "Our own script averages the atoms' charges, and gives any maximum of the density on a bond between two like atoms of a non-metal or metalloid to those atoms.", "Electrons between the atoms, as in an electride, count as an atom's unless the density has a maximum there.", "The values leave out spin–orbit coupling."], "structure": {"cell": {"a": 4.296, "b": 22.381, "c": 4.281}, "sites": [["Y", "4c", 0, 0.1406, 0.25], ["Cu", "4c", 0, 0.5291, 0.25], ["Cu", "4c", 0, 0.9714, 0.25], ["Sb", "4c", 0, 0.4023, 0.25], ["Sb", "4c", 0, 0.7499, 0.25]], "relaxed_in": "r²SCAN", "starting_structure": "a calculated one from the Alexandria database"}, "values": {"mean_charges_e": {"Y": 1.68, "Cu": -0.1, "Sb": -0.74}, "charges_of_unlike_sites_e": {"Cu1": -0.07, "Cu2": -0.13, "Sb1": -0.84, "Sb2": -0.65}, "mean_basin_volumes_Å3": {"Y": 16.3, "Cu": 13.9, "Sb": 29.4}}, "ground_state": {"method": "r²SCAN", "program": "our DFT code", "energy_above_hull_meV_per_atom": 35, "magnetic_order": "none"}, "run_times": {"this_property": ["Our DFT code, r²SCAN single point with Bader charges (10 atoms, 480 k-points): 39 s on 4 vCPUs (AMD EPYC)."]}}